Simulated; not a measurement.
{"formula": "LaMg11Ag", "space_group": "C2/m", "property": "plasma frequency and Fermi velocity", "method": {"name": "r²SCAN", "program": "The DFT code and BoltzTraP2 26.3.1", "known_error": "In our tests on 28 metals, its plasma frequencies missed the measured ones by 13% in the median and were mostly too high, most of all in the magnets Fe and FeSn, at 1.7 and 2.6 times the measured."}, "notes": ["The sums over the Fermi surface are at 300 K, without spin–orbit coupling. The plasma frequency is Drude's, unscreened. All electrons are taken to have one mean free path λ, which isn't calculated. Correlations that make electrons heavier are left out."], "caution": "Some of these results are doubtful; see the notes after them.", "values": {"plasma_frequency_eV": 3.9, "rms_fermi_velocity_1e5_m_per_s": 5.83, "resistivity_times_mean_free_path_1e-16_ohm_m2": 20.6, "lowest_plasma_frequency_eV": 3.2, "highest_plasma_frequency_eV": 4.91, "resistivity_times_mean_free_path_along_best_axis_1e-16_ohm_m2": 13.8, "resistivity_times_mean_free_path_along_worst_axis_1e-16_ohm_m2": 28.5}, "structure": {"cell": {"a": 5.746, "b": 14.529, "c": 7.755, "beta": 110.81}, "sites": [["La", "2a", 0, 0, 0], ["Mg", "2c", 0, 0, 0.5], ["Mg", "4e", 0.25, 0.25, 0], ["Mg", "8j", 0.1011, 0.3949, 0.2196], ["Mg", "8j", 0.1814, 0.1732, 0.3571], ["Ag", "2d", 0, 0.5, 0.5]], "relaxed_in": "r²SCAN", "starting_structure": "a calculated one from the Alexandria database"}, "ground_state": {"method": "r²SCAN", "program": "dft", "energy_above_hull_meV_per_atom": 0, "magnetic_order": "none"}, "notes_on_the_results": {"notes": ["The plasma frequency is 4.91 eV along a, 3.35 normal to the ab plane and 3.20 along b, with a root mean square of 3.90. On their own k-mesh, these sums have 0.40 states per eV and atom at the Fermi level.", "The resistivity times λ is 13.8 × 10⁻¹⁶ Ω m² along a, 25.9 normal to the ab plane and 28.5 along b, with a harmonic mean of 20.6.", "A check of the slopes at some points suggests that the interpolation makes the plasma frequency about 4% too low."]}, "run_times": {"this_property": ["r²SCAN single point with band energies, 19 runs (13 atoms, 192 k-points): from 15 s (bands at 223 k-points) to 71 s (bands at 1,737 k-points) on 16 vCPUs (AMD EPYC), summing to 13 min.", "BoltzTraP2, band interpolation and Boltzmann transport, 4 runs (13 atoms, 7 bands): from 3 s (94 irreducible k-points) to 16 s (1,525 irreducible k-points) on 4 vCPUs, summing to 29 s.", "BoltzTraP2, band interpolation and Boltzmann transport, 2 runs (13 atoms, 7 bands): 47 s (4,365 irreducible k-points) and 7.0 min (12,157 irreducible k-points) on 32 vCPUs.", "Together these used 7.7 vCPU-hours."]}}